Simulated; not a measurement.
{"step": "SiCl4* → SiCl3* + Cl*", "covered_by": "Si*, 12 in the cell, or 7.6 a nm²", "face": "IrSi(011)", "about": "Part of a network of reactions for the thermal atomic layer deposition of IrSi on itself. The slab was cut from the crystal at rev-vdW-DF2's lattice (a = 5.556, b = 3.295, c = 6.265 Å), and is 7.4 Å thick, with its lowest 50% of atoms held and Si outermost. In rev-vdW-DF2 it had the lowest surface energy, by only 1 to 3%, of 38 endings of 9 low-index faces that aren't polar, each in its smallest cell, at chemical potentials midway between those of the film's equilibria with its two neighbouring solids. In rev-vdW-DF2's tests of this slab with Cl, CO and an adatom, a finer k-mesh than the energies' moved an energy of adsorption by up to 0.03 eV (1.6%), and more held layers by 0.07 eV (4.1%), where the percentages are of those energies' mean size.", "method": "Plane-wave PAW DFT in our DFT code. rev-vdW-DF2 made the structures and vibrations, from starts that learned potentials proposed, and r²SCAN+rVV10, optB88-vdW and RPBE are single points on those structures. optB88-vdW is close kin to rev-vdW-DF2, so their agreement shows little. RPBE has no dispersion, so it binds large fragments too weakly, to the slab and to each other. A star marks what is adsorbed. Energies are electronic, with no zero-point energy unless they say so. PET-MAD ran with D3 dispersion. The slab is Ir48Si48, with its lowest 48 atoms held, in a cell of 1.57 nm² by 27.5 Å, with a dipole correction. Its k-mesh is 2×2 shifted for structures and 2×2 shifted for energies, which are extrapolated from a Gaussian smearing of 0.2 eV. Each energy had a search for lower electronic states. rev-vdW-DF2's also tested for a magnet, and the other methods have spin only where it found one. In a bond or a structure the slab's atoms are marked (s) and the layer's (l), and z is from the slab's highest atom under the layer alone. Atoms count as bonded within 1.22 times the sum of their covalent radii plus 0.1 Å, and hollows of different stacking aren't told apart. Wavenumbers are with the slab held still, so by the reduced mass the stretch of a bond to one of its atoms is too low, by up to about half where that atom is much the lighter. The layer is held still too, so the stretch of a heavy atom's bond to one of its light atoms can be several times too low. The layer serves as the surface. Its atoms stay near their places in the lowest arrangement found in which all touch the slab, and none of the slab's moves by over about 1.8 Å. Each energy is taken against that layer alone. Whatever the equation names is added to the whole layer. Whether such a layer would form, or last at a process's temperature, isn't tested here. Each reactant and product is at its lowest found, in a cell of its own with the whole layer. But SiCl4* was sought by landing the free molecule, so a lower form may lie behind a barrier. A path may pass through such a form, and the values still count from the given one.", "the_layer_alone_in_rev-vdW-DF2": {"copies_by_their_bonds": {"Si to 2 Ir and 1 Si": 8, "Si to 2 Ir": 4}, "contacts_of_bonding_length_between_copies": {"Si–Si": 12}}, "search": "The learned potential PET-MAD began 18 scans and 40 guesses with the bonds half made, and refined the lowest. DFT tried 3 of its lowest paths, and a lower one may exist. Moves between sites are taken to be faster than the step.", "known_errors": ["Against 15 barriers of small molecules on Ru, Rh, Ir and NiAl, derived from measurements (three are those of functionals that match molecular beams, one of them RPBE), the mean absolute error was 0.41 eV (46% of the mean size) in rev-vdW-DF2, 0.50 (55%) in r²SCAN+rVV10, 0.35 (39%) in optB88-vdW and 0.16 (18%) in RPBE. On average rev-vdW-DF2 put the 7 from the gas 0.56 eV (77%) too low, the 5 splittings on the surface 0.29 eV (31%) too low and the 3 recombinations 0.28 eV (22%) too high. In rev-vdW-DF2, 29 differences between them of over 0.2 eV (0.87 on average) were 58% off, and 86% had the right sign. So rev-vdW-DF2 missed our pass mark (0.2 eV and 25%, with differences under 50% off and 85% right in sign). RPBE met it. Trends between faces are barely tested. No measured case had a halogen, a precursor or a large ligand, or was on Mo or a silicide.", "That check is of clean faces. Among spectators only two values were checked, water's binding among O on Ru and CO's barrier to burning among O on Rh (with 0.44 of a layer, against the measured 0.5), and the mean absolute error was 0.18 eV (20% of the mean size) in rev-vdW-DF2, 0.33 (37%) in r²SCAN+rVV10, 0.18 (21%) in optB88-vdW and 0.27 (30%) in RPBE. These are too few for a pass.", "A lower arrangement may exist. A fragment that is no step's reactant has seldom had such a start.", "Of 161 random states and tops on covered faces, a search twice as long from another seed found one lower by over 0.1 eV for 29 (18%), by 1.12 eV at most, and only a higher one for 25. It found one for 1 of the 2 that had none.", "In 14 random cases with no spin in the narrower cells, VASP's r²SCAN+rVV10 gave the saddles' heights over their two ends within 0.008 eV of this program's on average (1.0% of their mean size), and 0.04 eV at worst."], "outcome": "The top is a saddle that was converged on DFT's forces, with a negative curvature along its mode. DFT relaxations from its two sides gave the structures before and after it. Those could stop at 0.05 eV/Å, so either may be a shelf and no true minimum. The saddle's mode hardly changes the reacting Si–Cl distance, so it's mainly another motion, such as a turn, a slide or an approach to the slab.", "top_above_the_reactants_eV": {"covered": {"rev-vdW-DF2": 0.39, "r²SCAN+rVV10": 0.44, "optB88-vdW": 0.45, "RPBE": 0.71, "range": "0.32 eV, 64% of their mean size (0.06 eV without RPBE)"}, "clean": {"rev-vdW-DF2": 0.79, "r²SCAN+rVV10": 0.81, "optB88-vdW": 0.88, "RPBE": 1.1}}, "top_above_the_free_molecule_eV": {"covered": {"rev-vdW-DF2": -0.04, "r²SCAN+rVV10": -0.01, "optB88-vdW": -0.08, "RPBE": 0.98, "range": "1.06 eV, 382% of their mean size (0.07 eV without RPBE)", "signs": "differ, but only by RPBE's"}, "clean": {"rev-vdW-DF2": 0.35, "r²SCAN+rVV10": 0.29, "optB88-vdW": 0.33, "RPBE": 1.38}}, "rise_of_the_top_from_the_clean_face_eV": {"rev-vdW-DF2": -0.39, "r²SCAN+rVV10": -0.3, "optB88-vdW": -0.42, "RPBE": -0.4, "range": "0.12 eV, 32% of their mean size (0.12 eV without RPBE)", "signs": "agree"}, "rates": {"about": "By transition-state theory, at kT/h over the highest in free energy of the top and the two sides, with no tunnelling, diffusion or count of equivalent paths. Where two fragments meet, a constant is per site, and is to be multiplied by both coverages. The adsorbate's atoms vibrate harmonically on a rigid slab, with imaginary modes and those under 50 cm⁻¹ raised to that, which understates the entropy of what is loosely bound. They leave out the layer's own vibrations and the entropy of its arrangements. The products apart have no energy here, so no rise to them is counted.", "°C": [200, 300, 400], "forward": {"rev-vdW-DF2_zero_point_change_to_the_top_eV": -0.03, "rev-vdW-DF2_prefactor_over_the_top_at_300_°C_per_s": "8.4e+11", "log10_rate_constant_per_s": {"rev-vdW-DF2": [8.1, 8.8, 9.3], "r²SCAN+rVV10": [7.5, 8.3, 8.9], "optB88-vdW": [7.4, 8.2, 8.8], "RPBE": [4.6, 5.9, 6.8], "range": [3.5, 2.9, 2.5], "range_without_RPBE": [0.7, 0.6, 0.5]}}, "from_the_gas": {"about": "Of an ideal gas that is trapped at every collision, and then either leaves or takes this step, on 15 sites a nm².", "collisions_per_site_and_s_at_10_Pa": [6200.0, 5600.0, 5200.0], "log10_chance_per_collision": {"rev-vdW-DF2": [-3.7, -3.6, -3.5], "r²SCAN+rVV10": [-4.0, -3.9, -3.7], "optB88-vdW": [-3.2, -3.2, -3.2], "RPBE": [-14.6, -12.6, -11.1], "range": [11.4, 9.4, 7.9], "range_without_RPBE": [0.8, 0.7, 0.5]}}}, "in_rev-vdW-DF2": {"apart": {"SiCl4*": "no bond to the slab", "Cl*": "Cl to 1 Si"}, "along_the_path": {"before": {"eV_against_the_top_on_the_structures_mesh": -0.03, "parting_Si2–Cl5_Å": 2.15, "bonded": "Si to 1 Si"}, "top": {"eV_against_the_top_on_the_structures_mesh": 0.0, "parting_Si2–Cl5_Å": 2.21, "bonded": "Si to 1 Si"}, "after": {"eV_against_the_top_on_the_structures_mesh": -1.31, "parting_Si2–Cl5_Å": 3.75, "bonded": "Si to 1 Si; Cl to 1 Si"}}, "at_the_top": {"bonds_to_the_slab_Å": {"Si2–Si(l)": [2.47]}, "own_bonds_Å": {"Cl1–Si2": 2.17, "Si2–Cl3": 2.1, "Si2–Cl4": 2.12, "Si2–Cl5": 2.21}, "bader_charge_e": -0.46, "bader_charges_e": {"Cl1": -0.71, "Si2": 2.37, "Cl3": -0.71, "Cl4": -0.71, "Cl5": -0.7}, "work_function_eV": {"the_layer_alone": 4.72, "with_it": 5.49}, "wavenumbers_cm-1": "34i 25 32 35 83 90 138 142 201 217 225 283 415 451 490", "structure_Å": "Cl1 0.00 0.00 3.38; Si2 2.13 0.40 3.53; Cl3 2.18 0.01 5.59; Cl4 2.38 2.51 3.57; Cl5 4.06 -0.61 3.23; Si(l) 2.03 0.23 1.06"}}, "notes": ["SiCl4* is taken as it lands from the gas, with no full bond from its Si to the slab. A form with one may be much lower, and may be the one in which it lands on another face.", "The two faces' tops are bound in unlike ways, so their difference includes a change of path.", "In RPBE the reactant lies above the free molecule at this structure, so barriers and rates from that state mean little there."], "notes_on_the_results": {"doubts": ["Cl* moves an atom of the slab or the layer by 0.82 Å, so it doesn't simply lie on the face as that was cut."]}, "run_times": ["a search for a fragment's layers with the learned potential PET-MAD (132 atoms): 5,184 s on 16 vCPUs (AMD EPYC).", "anneals by molecular dynamics, and relaxations with a learned potential, and not DFT (108 atoms): 85 s on one shared H100.", "relaxations with a learned potential, and not DFT (108 atoms): 2 s on one shared H100.", "rev-vdW-DF2 relaxation of a slab in our DFT code, 4 runs (108 atoms): 117 to 162 s each on 16 vCPUs (AMD EPYC).", "rev-vdW-DF2 single point on a slab in our DFT code, with a search for lower electronic states, 4 runs (108 to 113 atoms): 28 to 1,047 s each on 16 vCPUs (AMD EPYC, Intel Xeon).", "a search for a fragment's poses with the learned potential PET-MAD (113 atoms): 581 s on 16 vCPUs (Intel Xeon).", "a search for a step's saddles with the learned potential PET-MAD (113 atoms): 1,470 s on 16 vCPUs (AMD EPYC).", "rev-vdW-DF2 search for a saddle and its ends in our DFT code, with the learned potential PET-MAD choosing the steps (113 atoms): 3,775 s on 16 vCPUs (Intel Xeon).", "r²SCAN+rVV10 single point on a slab in our DFT code, with a search for lower electronic states, 2 runs (108 to 113 atoms): 169 to 612 s each on 16 vCPUs (AMD EPYC, Intel Xeon).", "optB88-vdW single point on a slab in our DFT code, with a search for lower electronic states, 2 runs (108 to 113 atoms): 53 to 82 s each on 16 vCPUs (AMD EPYC, Intel Xeon).", "RPBE single point on a slab in our DFT code, with a search for lower electronic states, 2 runs (108 to 113 atoms): 29 to 41 s each on 16 vCPUs (AMD EPYC).", "rev-vdW-DF2 force constants of an adsorbate by finite differences in our DFT code (113 atoms): 710 s on 16 vCPUs (AMD EPYC)."]}